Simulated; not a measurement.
{"material": "amorphous SiO₂/largely crystalline HfO₂ with an oxide layer of 75% Gd and 25% Dy", "family": "dipole layers between amorphous silica and largely crystalline hafnia", "design": {"dopant": "Dy", "codopant": "Gd", "share": 75}, "added_cations_1e14_per_cm2": {"Dy": 1.81, "Gd": 5.44}, "method": "Learned potentials made this structure. NEP89 quenched the two films, and PET-MAD relaxed them, and then, with every mass set to 25 u, melted the middle of the stack at 5000 K, held it at 3200 K for 4.5 ps, cooled it to 1400 K in 9 ps and then to 100 K, and relaxed it. r²SCAN in VASP at 420 eV (PAW, Γ point, dipole correction) then relaxed it for up to 12 steps, towards 0.12 eV/Å. Atoms tagged 0 stayed where the potentials put them, and those tagged 2 moved as one body. A threshold shift is the vacuum step of a blank, which is the same stack with a layer of HfO₂, less this stack's. The learned potential is poor for open 4f shells, so it melted Y in place of Dy, and only the DFT relaxation tells the two apart. There Dy is trivalent, with its 4f electrons held in the core, so their levels are left out of the gap. The learned potential is poor for open 4f shells, so it melted Y in place of Gd, and only the DFT relaxation tells the two apart. There Gd is trivalent, with its 4f electrons held in the core, so their levels are left out of the gap. Our DFT code has no PAW file of Eu, Gd or Yb with 4f in the core, so VASP calculated these cells. The undoped ones are our DFT code's.", "check_against_measurements": "This method missed its check: for six elements, differences between mean shifts were 0.32 V off, where 0.25 was allowed and predicting no change gives 0.44. That supports a large change's direction, and not its size. The other quantities are unchecked. Measured with Dy alone, in other stacks: about −0.25 V from a 1 nm cap, of which an unknown share reached the interface (Van Elshocht et al., Journal of Vacuum Science and Technology B 27, 209, 2009). Measured with Gd alone, in other stacks: about −0.35 V from a cap of unknown dose, though +0.11 V without the gate's silicon overlayer (Caraveo-Frescas et al., Applied Physics Letters, 2012).", "limits": "There is no silicon channel, gate metal or fixed charge, and the layer was put at the interface by hand. The potentials have no explicit long-range electrostatics. PET-MAD's energies favour large dipoles more than r²SCAN's do, so it probably exaggerates differences between layers. The slab's free faces can set its gap. The melt's height is fixed by an assumed volume for each oxide, which the added thickness mostly repeats.", "note": "This is one small glass. Its step scatters from glass to glass by 0.6 to 1.2 V, depending on the layer, so only the mean of many is a prediction. A state's shares are of its weight inside VASP's PAW spheres, and another division would give other shares.", "caution": "Some of these results are doubtful; see the notes after them.", "zero_of_the_shifts": "The blank only adds HfO₂ to HfO₂, which should shift nothing, yet its vacuum step lies 0.26 ± 0.05 V from that of the stack with no layer, for an unknown cause. So the zero of these shifts is unsure by about that much, and those from the blank were mostly more negative than the measured ones.", "threshold_shift_of_all_cells_V": {"mean": -0.475, "standard_error": 0.069, "cells": 128, "mean_from_the_stack_with_no_layer": -0.21}, "r2SCAN": {"vacuum_step_hafnia_less_silica_eV": -1.775, "slab_gap_eV": 3.696, "highest_filled_state_shares": {"O": 0.98, "Si": 0.01, "Hf": 0.01, "Gd": 0.0, "Dy": 0.0}, "lowest_empty_state_shares": {"O": 0.14, "Si": 0.0, "Hf": 0.86, "Gd": 0.0, "Dy": 0.0}, "threshold_shift_V": 0.357, "largest_force_left_eV_per_angstrom": 0.09, "dopants": {"Dy": {"effective_coordination_number": 6.83, "oxygen_bond_angstrom": 2.346, "share_of_its_oxygens_on_Si": 0.33, "share_of_its_oxygens_on_Hf": 0.73}, "Gd": {"effective_coordination_number": 5.73, "oxygen_bond_angstrom": 2.318, "share_of_its_oxygens_on_Si": 0.52, "share_of_its_oxygens_on_Hf": 0.59}}, "Si_O_Si_bridges": 40, "oxygens_on_one_Si": 16, "O_O_bonds": 0}, "structure_from_the_learned_potentials": {"cell_angstrom": [10.5, 10.5, 29.0], "elements": "O O O O O O Si O O O O O Si Si O O Si O O Si O O Si Si O O O Si O Si Si O O O O O Si O O O Si O O Si Si Si O Si Si Si Si Si O O Si Si O O O O O Si O O Si O O O O O O O Hf O Hf Hf O Hf Hf Hf O Hf O O O O O O O Hf Hf O Hf Hf O O O O Hf O O O Hf O O O O Hf O O O O O Hf O O O Hf Hf Hf O Hf O O O Hf Hf O O O O O O O O O O Hf Hf O O O Hf O O O O Gd O O O Gd O Gd Dy Gd O O Dy O O Gd O Gd", "tags": "11011101000011110100001111110101011001101010001011111001111110011000000121112121222212212121211121221121211211122111211112222122112212222121112211111111111111111111", "positions_angstrom": [[0.786, 5.924, 13.916], [6.22, 7.74, 13.535], [5.738, 10.232, 6.132], [1.784, 7.385, 11.897], [3.056, 5.124, 12.99], [4.616, 1.172, 10.366], [6.43, 6.566, 7.36], [10.111, 8.733, 11.478], [1.25, 0.537, 7.245], [0.655, 1.933, 5.125], [3.642, 8.702, 6.57], [6.142, 5.999, 8.882], [5.015, 1.945, 11.698], [5.112, 6.783, 9.872], [10.058, 1.354, 8.924], [7.74, 2.164, 9.282], [0.728, 7.141, 7.761], [2.257, 1.865, 9.264], [9.621, 7.134, 5.215], [8.644, 1.46, 8.1], [10.139, 5.967, 7.519], [3.02, 0.403, 5.452], [4.44, 4.873, 12.191], [10.263, 9.862, 15.124], [7.496, 9.421, 12.05], [1.245, 1.045, 12.458], [3.105, 7.406, 14.136], [5.133, 1.077, 14.565], [0.461, 9.756, 5.02], [6.021, 8.626, 12.164], [0.999, 1.764, 8.282], [4.358, 5.801, 10.878], [2.16, 6.698, 7.109], [0.842, 7.418, 9.377], [9.11, 1.711, 11.806], [4.944, 6.432, 6.646], [1.363, 0.512, 5.629], [0.428, 0.585, 15.935], [8.837, 7.611, 13.498], [7.773, 0.113, 7.874], [3.364, 0.643, 9.461], [8.379, 9.39, 5.703], [4.34, 3.376, 11.637], [7.14, 9.61, 6.76], [4.124, 10.233, 6.51], [3.674, 7.267, 7.281], [6.666, 2.126, 11.768], [10.28, 2.947, 6.11], [0.426, 7.397, 10.935], [8.955, 8.976, 12.636], [2.132, 6.433, 13.263], [0.114, 2.142, 12.524], [1.783, 2.921, 16.307], [0.056, 8.493, 7.166], [9.87, 8.713, 5.713], [8.005, 2.495, 10.839], [0.798, 8.73, 14.697], [10.041, 6.082, 11.193], [0.347, 3.624, 11.855], [8.802, 4.803, 13.239], [10.082, 2.487, 14.049], [9.252, 5.818, 6.162], [8.962, 2.128, 6.648], [6.03, 7.76, 10.771], [9.601, 4.676, 11.833], [9.746, 4.379, 5.519], [3.961, 7.389, 8.876], [6.796, 8.162, 7.424], [7.65, 5.815, 6.568], [4.055, 0.388, 8.003], [0.745, 3.134, 7.425], [2.646, 9.948, 10.226], [5.184, 6.718, 22.45], [5.353, 9.382, 19.83], [3.603, 7.131, 16.038], [7.353, 6.065, 13.756], [5.183, 2.834, 23.924], [6.985, 8.197, 19.657], [3.433, 4.13, 23.554], [10.269, 2.938, 19.844], [1.684, 2.835, 23.926], [6.935, 9.381, 23.551], [10.434, 0.351, 22.165], [6.933, 2.88, 21.969], [6.949, 6.427, 18.373], [5.186, 8.086, 23.921], [5.183, 0.026, 23.976], [3.747, 2.016, 18.057], [3.432, 2.879, 21.969], [5.054, 5.693, 18.586], [3.434, 9.381, 23.551], [8.71, 6.859, 20.263], [6.931, 4.13, 23.553], [1.638, 6.071, 18.514], [7.013, 9.178, 17.798], [10.25, 7.147, 18.171], [3.434, 0.352, 22.162], [5.121, 1.653, 20.406], [8.682, 6.716, 22.451], [10.437, 8.131, 21.965], [0.264, 4.807, 19.295], [6.823, 1.366, 18.254], [10.434, 9.378, 23.552], [0.291, 9.944, 18.748], [3.435, 5.603, 22.164], [10.316, 2.1, 18.057], [4.818, 8.625, 16.347], [1.683, 6.716, 22.449], [8.741, 1.635, 20.353], [5.772, 2.559, 14.823], [3.082, 4.701, 19.023], [8.684, 8.085, 23.922], [8.683, 0.027, 23.98], [6.923, 2.522, 19.801], [7.727, 6.484, 15.604], [8.369, 3.936, 19.37], [10.435, 2.878, 21.971], [10.279, 2.879, 16.071], [10.233, 8.412, 19.827], [3.597, 2.9, 19.823], [8.522, 9.425, 19.887], [5.185, 1.467, 22.451], [3.435, 8.13, 21.967], [1.683, 5.276, 23.976], [5.183, 5.276, 23.978], [8.868, 5.6, 18.428], [1.684, 1.466, 22.453], [8.685, 2.836, 23.926], [9.117, 9.186, 16.102], [1.669, 7.328, 20.174], [8.68, 5.276, 23.98], [6.932, 5.602, 22.164], [1.7, 2.051, 20.124], [6.937, 8.131, 21.966], [1.683, 8.085, 23.92], [6.936, 0.354, 22.163], [1.685, 0.026, 23.979], [3.608, 8.437, 19.875], [10.433, 4.13, 23.555], [5.494, 3.944, 19.351], [4.567, 5.404, 16.56], [9.666, 4.757, 16.7], [8.686, 1.468, 22.454], [10.431, 5.603, 22.166], [1.747, 6.477, 16.562], [8.431, 4.051, 10.86], [8.552, 1.789, 16.076], [8.762, 0.253, 17.883], [4.45, 1.21, 13.058], [3.538, 7.156, 18.285], [4.049, 0.871, 15.74], [3.879, 3.17, 16.169], [4.627, 9.338, 12.283], [2.537, 9.731, 12.321], [10.208, 6.862, 15.462], [1.719, 0.851, 17.753], [9.339, 10.212, 13.722], [3.083, 9.868, 18.648], [5.095, 0.004, 17.831], [6.414, 0.068, 14.615], [5.136, 6.868, 20.296], [7.899, 1.725, 14.079], [5.745, 5.068, 13.104], [6.936, 8.594, 15.648]]}, "structure_after_r2SCAN": {"cell_angstrom": [10.5, 10.5, 29.0], "elements": "O O O O O O Si O O O O O Si Si O O Si O O Si O O Si Si O O O Si O Si Si O O O O O Si O O O Si O O Si Si Si O Si Si Si Si Si O O Si Si O O O O O Si O O Si O O O O O O O Hf O Hf Hf O Hf Hf Hf O Hf O O O O O O O Hf Hf O Hf Hf O O O O Hf O O O Hf O O O O Hf O O O O O Hf O O O Hf Hf Hf O Hf O O O Hf Hf O O O O O O O O O O Hf Hf O O O Hf O O O O Gd O O O Gd O Gd Dy Gd O O Dy O O Gd O Gd", "tags": "11011101000011110100001111110101011001101010001011111001111110011000000121112121222212212121211121221121211211122111211112222122112212222121112211111111111111111111", "positions_angstrom": [[0.81, 6.109, 13.862], [6.279, 7.89, 13.344], [5.738, 10.232, 6.132], [1.793, 7.442, 11.804], [3.116, 5.224, 13.061], [4.623, 1.333, 10.278], [6.43, 6.566, 7.36], [10.176, 8.922, 11.375], [1.25, 0.537, 7.245], [0.655, 1.933, 5.125], [3.642, 8.702, 6.57], [6.142, 5.999, 8.882], [5.025, 2.134, 11.58], [5.162, 6.889, 9.847], [10.053, 1.355, 8.929], [7.716, 2.251, 9.183], [0.728, 7.141, 7.761], [2.259, 1.899, 9.246], [9.621, 7.134, 5.215], [8.644, 1.46, 8.1], [10.139, 5.967, 7.519], [3.02, 0.403, 5.452], [4.51, 5.034, 12.235], [10.342, 10.182, 14.883], [7.539, 9.621, 11.9], [1.293, 1.274, 12.295], [3.146, 7.626, 13.944], [5.12, 1.322, 14.443], [0.461, 9.756, 5.02], [6.069, 8.821, 11.999], [0.999, 1.764, 8.282], [4.45, 6.078, 11.024], [2.16, 6.698, 7.109], [0.885, 7.48, 9.338], [9.138, 1.941, 11.661], [4.944, 6.432, 6.646], [1.363, 0.512, 5.629], [0.426, 0.936, 15.696], [8.874, 7.861, 13.408], [7.773, 0.113, 7.874], [3.374, 0.692, 9.447], [8.379, 9.39, 5.703], [4.418, 3.6, 11.528], [7.14, 9.61, 6.76], [4.124, 10.233, 6.51], [3.674, 7.267, 7.281], [6.678, 2.31, 11.651], [10.28, 2.947, 6.11], [0.437, 7.543, 10.87], [8.998, 9.202, 12.493], [2.165, 6.559, 13.18], [0.169, 2.376, 12.334], [1.825, 3.284, 16.029], [0.056, 8.493, 7.166], [9.87, 8.713, 5.713], [7.999, 2.669, 10.704], [0.928, 9.111, 14.394], [9.936, 6.312, 11.12], [0.352, 3.858, 11.629], [8.751, 4.934, 13.067], [10.159, 2.769, 13.844], [9.252, 5.818, 6.162], [8.962, 2.128, 6.648], [6.086, 7.987, 10.59], [9.558, 4.853, 11.652], [9.746, 4.379, 5.519], [3.961, 7.389, 8.876], [6.796, 8.162, 7.424], [7.65, 5.815, 6.568], [4.055, 0.388, 8.003], [0.745, 3.134, 7.425], [2.68, 10.006, 10.244], [5.215, 7.156, 22.171], [5.402, 9.757, 19.569], [3.662, 7.498, 15.852], [7.417, 6.272, 13.68], [5.214, 3.272, 23.644], [7.038, 8.602, 19.409], [3.464, 4.568, 23.274], [10.31, 3.346, 19.568], [1.715, 3.272, 23.647], [6.966, 9.819, 23.272], [10.465, 0.789, 21.886], [6.964, 3.318, 21.69], [6.968, 6.836, 18.149], [5.217, 8.524, 23.642], [5.214, 0.464, 23.696], [3.818, 2.452, 17.796], [3.462, 3.317, 21.69], [5.093, 6.096, 18.369], [3.464, 9.818, 23.272], [8.744, 7.258, 20.002], [6.962, 4.568, 23.274], [1.669, 6.456, 18.301], [7.082, 9.578, 17.575], [10.283, 7.525, 17.914], [3.464, 0.79, 21.882], [5.158, 2.066, 20.139], [8.712, 7.154, 22.172], [10.468, 8.568, 21.686], [0.283, 5.22, 19.069], [6.87, 1.775, 18.013], [10.465, 9.816, 23.273], [0.373, 10.306, 18.5], [3.466, 6.04, 21.885], [10.404, 2.511, 17.796], [4.886, 8.964, 16.142], [1.714, 7.154, 22.17], [8.779, 2.06, 20.084], [5.75, 2.813, 14.69], [3.116, 5.103, 18.764], [8.715, 8.523, 23.643], [8.714, 0.465, 23.701], [6.959, 2.94, 19.536], [7.827, 6.711, 15.51], [8.403, 4.324, 19.058], [10.465, 3.316, 21.692], [10.338, 3.276, 15.816], [10.275, 8.798, 19.56], [3.64, 3.308, 19.554], [8.58, 9.812, 19.643], [5.216, 1.905, 22.172], [3.466, 8.567, 21.688], [1.714, 5.714, 23.697], [5.214, 5.714, 23.699], [8.886, 5.994, 18.15], [1.714, 1.904, 22.174], [8.716, 3.273, 23.647], [9.254, 9.455, 15.89], [1.706, 7.727, 19.93], [8.711, 5.714, 23.7], [6.963, 6.04, 21.884], [1.742, 2.478, 19.882], [6.968, 8.568, 21.687], [1.714, 8.522, 23.641], [6.967, 0.792, 21.884], [1.715, 0.463, 23.7], [3.652, 8.834, 19.616], [10.463, 4.568, 23.276], [5.527, 4.359, 19.129], [4.64, 5.81, 16.346], [9.777, 5.139, 16.487], [8.716, 1.905, 22.175], [10.462, 6.04, 21.886], [1.807, 6.863, 16.368], [8.411, 4.23, 10.654], [8.594, 2.243, 15.882], [8.842, 0.66, 17.644], [4.447, 1.433, 12.945], [3.576, 7.546, 18.053], [4.001, 1.123, 15.582], [3.923, 3.612, 15.876], [4.704, 9.566, 12.2], [2.549, 9.865, 12.376], [10.281, 7.215, 15.336], [1.814, 1.243, 17.448], [9.358, 10.479, 13.53], [3.156, 10.263, 18.412], [5.166, 0.4, 17.607], [6.438, 0.36, 14.505], [5.164, 7.274, 20.052], [7.92, 2.045, 13.884], [5.793, 5.199, 13.19], [7.025, 8.876, 15.468]]}, "notes_on_the_results": {"known_limit": "Where our DFT code holds a lanthanide's 4f shell in the core, it uses pslibrary's PAW files with an added f projector. That projector was set by agreement with VASP, so a repeat in VASP isn't wholly independent. "}, "run_times": ["melt and quench of 2 cells with the learned potential PET-MAD, 64 runs (164 atoms): 1,963 to 4,196 s each on 4 vCPUs (AMD EPYC, Intel Xeon).", "r²SCAN relaxation in VASP, 128 runs (164 atoms): 984 to 3,728 s each on 16 vCPUs (AMD EPYC, Intel Xeon).", "HSE06 single point in VASP, 4 runs (164 atoms): 1,331 to 1,927 s each on 16 vCPUs (AMD EPYC, Intel Xeon)."]}